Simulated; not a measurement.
{"formula": "Hf2TiNi2Pd2As4", "space_group": "Pm", "property": "electric field gradients and quadrupole couplings", "method": {"name": "r²SCAN", "program": "our DFT code", "known_error": "In our tests on 74 crystals, 83 quadrupole couplings of various elements lay typically 10% from the measured ones, and within 25% four times in five, though small ones can be far off."}, "notes": ["The gradients are for atoms at rest. Vzz is the tensor's principal value of largest size. A coupling is the size of eQVzz/h, for the isotope's tabulated quadrupole moment Q (Stone, IAEA, INDC(NDS)-0833, 2021). A site's number counts its element's sites in the structure's order.", "Spin–orbit coupling is left out, which can move the gradients at and beside Hf. In our tests it moved some heavy elements' by next to nothing, and Bi's in Bi₂Se₃ by over half."], "caution": "Some of these results are doubtful; see the notes after them.", "values": {"sites": {"Hf1": {"Vzz_1e21_V_per_m2": -6.87, "asymmetry": 0.57, "isotope": "177Hf", "quadrupole_coupling_size_MHz": 560, "highest_NQR_line_MHz": 116}, "Hf2": {"Vzz_1e21_V_per_m2": 12.3, "asymmetry": 0.59, "isotope": "177Hf", "quadrupole_coupling_size_MHz": 999, "highest_NQR_line_MHz": 206}, "Ti": {"Vzz_1e21_V_per_m2": -2.24, "asymmetry": 0.56, "isotope": "49Ti", "quadrupole_coupling_size_MHz": 13.4, "highest_NQR_line_MHz": 2.77}, "Ni1": {"Vzz_1e21_V_per_m2": -1.73, "asymmetry": 0.31, "isotope": "61Ni", "quadrupole_coupling_size_MHz": 6.78, "highest_NQR_line_MHz": 3.45}, "Ni2": {"Vzz_1e21_V_per_m2": 3.24, "asymmetry": 0.12, "isotope": "61Ni", "quadrupole_coupling_size_MHz": 12.7, "highest_NQR_line_MHz": 6.35}, "Pd1": {"Vzz_1e21_V_per_m2": null}, "Pd2": {"Vzz_1e21_V_per_m2": null}, "As1": {"Vzz_1e21_V_per_m2": 11.7, "asymmetry": 0.84, "Vzz_axis": "at 54° to its shortest bond (to Ni)", "isotope": "75As", "quadrupole_coupling_size_MHz": 88.0, "highest_NQR_line_MHz": 48.9}, "As2": {"Vzz_1e21_V_per_m2": -2.49, "asymmetry": 0.22, "Vzz_axis": "along b", "isotope": "75As", "quadrupole_coupling_size_MHz": 18.7, "highest_NQR_line_MHz": 9.43}, "As3": {"Vzz_1e21_V_per_m2": 6.3, "asymmetry": 0.33, "Vzz_axis": "towards a neighbouring Ni", "isotope": "75As", "quadrupole_coupling_size_MHz": 47.4, "highest_NQR_line_MHz": 24.1}, "As4": {"Vzz_1e21_V_per_m2": 10.4, "asymmetry": 0.21, "Vzz_axis": "towards a neighbouring Pd", "isotope": "75As", "quadrupole_coupling_size_MHz": 78.3, "highest_NQR_line_MHz": 39.4}}}, "structure": {"cell": {"a": 6.434, "b": 3.811, "c": 7.36, "beta": 90.62}, "sites": [["Hf", "1a", 0, 0, 0], ["Hf", "1b", 0.0766, 0.5, 0.6119], ["Ti", "1a", 0.5107, 0, 0.1254], ["Ni", "1a", 0.9154, 0, 0.3606], ["Ni", "1b", 0.1549, 0.5, 0.2498], ["Pd", "1a", 0.3935, 0, 0.7338], ["Pd", "1b", 0.6944, 0.5, 0.871], ["As", "1a", 0.2982, 0, 0.4061], ["As", "1a", 0.7874, 0, 0.6613], ["As", "1b", 0.2931, 0.5, 0.9508], ["As", "1b", 0.7757, 0.5, 0.2146]], "relaxed_in": "r²SCAN", "starting_structure": "a calculated one from the Open Quantum Materials Database"}, "ground_state": {"method": "r²SCAN", "program": "our DFT code", "energy_above_hull_meV_per_atom": 0, "magnetic_order": "none"}, "notes_on_the_results": {"notes": ["In 10²¹ V/m², Vzz comes out as −3.71 (asymmetry 0.73) at Pd1 and +2.1 (asymmetry 0.53) at Pd2. That isn't given as a value, since it's what is left of large parts that cancel, on which our codes have disagreed.", "By Löwdin's projections, As1's p orbital along the axis of Vzz holds 1.20 electrons, and the two across it 1.32 each on average; As3's p orbital along the axis of Vzz holds 1.29 electrons, and the two across it 1.32 each on average; As4's p orbital along the axis of Vzz holds 1.21 electrons, and the two across it 1.32 each on average. These counts move charge from anions to cations, so they compare only between sites with like neighbours, and to about 0.03 electron. In our tests an imbalance of under 0.2 electron followed the gradient poorly.", "The gradient at Ni1 and Ni2 is less sure than the known error says. In our repeats of gradients over 0.3 × 10²¹ V/m² that passed our other checks, our DFT code's and VASP's sizes differed by over a quarter at 17 of 48 sites of Ni and 12 of 44 of Ir, against 4% of all others.", "At Hf1, Hf2, Ti, Ni1 and Ni2, a coarser mesh of k-points may change the gradient by up to a quarter, or by 0.04 × 10²¹ V/m² where it is small.", "Where the asymmetry is near 1, Vzz's sign and axis say little.", "The remaining notes are on the crystal's structure and ground state.", "The ground state's bands, in r²SCAN, touch or overlap only slightly, and that functional can close a real gap."]}, "run_times": {"this_property": ["Our DFT code, r²SCAN single point with electric field gradients, 2 runs (11 atoms): 38 s (480 k-points) and 61 s (1,008 k-points) on 16 vCPUs (AMD EPYC).", "Our DFT code, r²SCAN single point (11 atoms, 480 k-points): 38 s on 16 vCPUs (AMD EPYC).", "Together these used 37 vCPU-minutes."]}}